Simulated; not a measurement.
{"material": "amorphous SiO₂/largely crystalline HfO₂ with an oxide layer of 75% Ge and 25% Ti", "family": "dipole layers between amorphous silica and largely crystalline hafnia", "design": {"dopant": "Ge", "codopant": "Ti", "share": 25}, "added_cations_1e14_per_cm2": {"Ge": 5.44, "Ti": 1.81}, "method": "Learned potentials made this structure. NEP89 quenched the two films, and PET-MAD relaxed them, and then, with every mass set to 25 u, melted the middle of the stack at 5000 K, held it at 3200 K for 4.5 ps, cooled it to 1400 K in 9 ps and then to 100 K, and relaxed it. r²SCAN at 500 eV (PAW, Γ point, dipole correction) then relaxed it for up to 12 steps, towards 0.12 eV/Å. Atoms tagged 0 stayed where the potentials put them, and those tagged 2 moved as one body. The undoped stacks' and crystalline oxides' values were calculated beforehand in the DFT code, with the same PAW files. A threshold shift is the vacuum step of a blank, which is the same stack with a layer of HfO₂, less this stack's.", "check_against_measurements": "This method missed its check: for six elements, differences between mean shifts were 0.32 V off, where 0.25 was allowed and predicting no change gives 0.44. That supports a large change's direction, and not its size. The other quantities are unchecked. No measured shift was compared for Ge. Measured with Ti alone, in other stacks: about +0.25 V for 1 nm of its oxide (Maeng et al., Applied Physics Letters 96, 082905, 2010).", "limits": "There is no silicon channel, gate metal or fixed charge, and the layer was put at the interface by hand. The potentials have no explicit long-range electrostatics. PET-MAD's energies favour large dipoles more than r²SCAN's do, so it probably exaggerates differences between layers. The slab's free faces can set its gap. The melt's height is fixed by an assumed volume for each oxide, which the added thickness mostly repeats.", "note": "This is one small glass. Its step scatters from glass to glass by 0.6 to 1.2 V, depending on the layer, so only the mean of many is a prediction. A state's shares are as the DFT code divides it among the atoms, and another division would give other shares.", "zero_of_the_shifts": "The blank only adds HfO₂ to HfO₂, which should shift nothing, yet its vacuum step lies 0.26 ± 0.05 V from that of the stack with no layer, for an unknown cause. So the zero of these shifts is unsure by about that much, and those from the blank were mostly more negative than the measured ones. This layer's mean shift is negative from the blank and positive from the stack with no layer, so the calculation doesn't show which way it moves a threshold.", "threshold_shift_of_all_cells_V": {"mean": -0.03, "standard_error": 0.064, "cells": 124, "mean_from_the_stack_with_no_layer": 0.237}, "r2SCAN": {"vacuum_step_hafnia_less_silica_eV": -1.277, "slab_gap_eV": 3.83, "highest_filled_state_shares": {"O": 0.95, "Si": 0.0, "Hf": 0.04, "Ge": 0.01, "Ti": 0.0}, "lowest_empty_state_shares": {"O": 0.24, "Si": 0.01, "Hf": 0.04, "Ge": 0.02, "Ti": 0.69}, "threshold_shift_V": -0.34, "largest_force_left_eV_per_angstrom": 0.118, "dopants": {"Ge": {"effective_coordination_number": 3.92, "oxygen_bond_angstrom": 1.747, "share_of_its_oxygens_on_Si": 0.18, "share_of_its_oxygens_on_Hf": 0.68}, "Ti": {"effective_coordination_number": 4.05, "oxygen_bond_angstrom": 1.821, "share_of_its_oxygens_on_Si": 0.5, "share_of_its_oxygens_on_Hf": 0.25}}, "Si_O_Si_bridges": 42, "oxygens_on_one_Si": 12, "O_O_bonds": 0}, "structure_from_the_learned_potentials": {"cell_angstrom": [10.5, 10.5, 29.0], "elements": "O O O O Si O Si O O O O O Si O O Si Si Si O Si Si O O O Si O Si O O Si O O O Si O O O O O Si Si O O Si O O O O O Si Si O O O O O O Si Si O Si O O O Si Si O O Si O O Si O O Hf Hf O O O O O O O O O Hf Hf O Hf O Hf Hf Hf Hf O O Hf O Hf O O O O O O O O Hf Hf O Hf Hf Hf O O O Hf O O O O O O Hf O Hf O O O O O O Hf Hf O O O Hf O O O O Hf Hf O O O O O Ge Ti Ge O Ti O O Ge O O Ge O O Ge O Ge O O O", "tags": "101100001101111010111001000011101101111100010001011101000000111001010010112112121122211212111222212212111212222211222221211211111212212111122212111111111111111111111111", "positions_angstrom": [[2.997, 8.083, 10.281], [8.443, 6.073, 7.79], [6.125, 4.882, 12.247], [5.241, 10.169, 11.962], [9.724, 2.888, 8.271], [2.887, 0.908, 7.975], [4.263, 3.494, 6.943], [10.034, 6.24, 5.78], [0.686, 9.093, 10.171], [1.933, 9.236, 12.571], [4.219, 4.968, 6.276], [9.981, 6.36, 10.229], [3.417, 1.85, 9.221], [4.427, 6.044, 10.753], [0.827, 4.225, 11.564], [7.697, 0.242, 5.801], [1.894, 2.977, 11.725], [8.454, 5.959, 6.156], [6.943, 1.48, 10.89], [3.184, 4.309, 14.01], [4.966, 6.014, 12.269], [3.634, 6.554, 8.138], [2.22, 6.694, 5.974], [9.27, 1.107, 12.095], [1.938, 1.7, 6.889], [7.77, 4.581, 5.566], [6.352, 8.117, 6.06], [4.83, 7.526, 5.916], [7.639, 5.356, 10.098], [5.849, 0.351, 10.612], [8.354, 3.43, 11.621], [3.028, 2.708, 6.187], [8.905, 8.815, 8.952], [8.986, 5.582, 9.216], [8.655, 2.882, 7.083], [9.192, 1.972, 9.526], [5.596, 7.43, 12.789], [3.888, 5.741, 13.497], [2.333, 2.333, 10.314], [8.474, 1.964, 10.996], [7.491, 9.409, 8.444], [9.236, 10.458, 5.357], [0.541, 7.594, 7.874], [1.708, 8.389, 11.241], [6.641, 9.567, 5.328], [3.904, 3.24, 8.535], [10.012, 4.357, 8.906], [6.574, 9.724, 9.728], [6.643, 8.289, 7.643], [3.31, 6.592, 9.704], [7.642, 4.853, 11.647], [1.773, 4.406, 14.763], [7.672, 0.173, 7.435], [1.23, 6.936, 11.879], [0.144, 10.117, 7.642], [0.609, 8.67, 5.473], [5.844, 3.1, 6.772], [0.024, 8.908, 8.722], [0.727, 7.261, 6.274], [7.322, 1.73, 5.248], [0.831, 5.705, 10.885], [3.164, 3.501, 12.601], [2.019, 5.627, 9.791], [1.306, 0.767, 5.717], [0.179, 10.134, 6.012], [8.636, 9.116, 14.477], [0.671, 2.4, 7.69], [8.51, 5.714, 12.692], [3.73, 6.478, 6.54], [7.495, 7.1, 5.514], [4.593, 1.015, 9.894], [7.357, 3.101, 6.155], [0.814, 10.331, 17.584], [2.197, 5.343, 20.045], [7.511, 7.146, 23.324], [2.081, 3.457, 19.537], [7.099, 7.581, 19.33], [8.659, 1.896, 23.751], [3.841, 3.493, 18.727], [8.985, 3.648, 21.938], [3.654, 0.074, 17.216], [10.123, 2.172, 14.797], [3.409, 5.393, 23.749], [1.012, 3.644, 21.746], [0.972, 8.896, 23.704], [0.282, 0.117, 19.443], [7.116, 0.426, 19.831], [8.66, 8.894, 23.752], [9.184, 3.503, 19.14], [6.26, 3.648, 21.739], [6.308, 10.098, 16.416], [5.716, 3.654, 19.451], [1.53, 7.14, 19.62], [7.512, 3.646, 23.325], [3.415, 8.9, 23.748], [6.219, 8.898, 23.693], [4.851, 8.898, 22.218], [8.914, 2.857, 17.19], [10.103, 8.897, 22.229], [3.414, 1.897, 23.747], [4.28, 3.7, 15.073], [3.731, 3.646, 21.931], [7.667, 3.726, 14.864], [1.137, 6.585, 17.774], [3.134, 8.236, 19.199], [3.735, 7.147, 21.938], [4.318, 5.95, 17.066], [4.85, 1.898, 22.218], [7.514, 0.145, 23.325], [0.97, 1.898, 23.706], [10.102, 1.898, 22.23], [2.264, 3.645, 23.328], [3.947, 0.14, 19.204], [2.254, 1.185, 19.532], [8.984, 7.15, 21.933], [6.214, 5.397, 23.696], [2.264, 7.146, 23.329], [6.261, 7.145, 21.737], [1.013, 7.149, 21.745], [7.547, 4.822, 18.989], [3.734, 0.149, 21.931], [5.092, 5.518, 20.016], [8.147, 9.801, 15.862], [2.269, 0.146, 23.33], [0.183, 8.73, 20.08], [5.097, 7.378, 19.106], [9.857, 5.31, 15.757], [10.205, 2.039, 20.118], [5.025, 1.706, 20.131], [0.967, 5.401, 23.697], [5.4, 8.286, 17.198], [8.657, 5.399, 23.748], [4.848, 5.396, 22.22], [4.68, 7.396, 15.57], [6.218, 1.899, 23.692], [5.178, 9.186, 20.108], [6.13, 3.602, 17.243], [8.142, 5.635, 14.6], [7.48, 2.371, 19.578], [8.987, 0.146, 21.939], [1.013, 0.146, 21.749], [6.262, 0.146, 21.739], [0.488, 3.465, 16.047], [10.098, 5.4, 22.224], [7.67, 9.513, 13.188], [1.815, 0.049, 14.961], [6.477, 1.421, 15.73], [1.304, 1.762, 12.587], [5.428, 9.201, 14.747], [8.342, 6.421, 19.115], [10.447, 1.026, 13.466], [5.144, 4.647, 16.232], [9.732, 5.572, 19.94], [1.504, 8.86, 14.374], [2.921, 7.939, 15.02], [10.061, 9.699, 13.923], [6.004, 9.109, 13.071], [8.902, 7.04, 17.564], [1.958, 2.272, 16.566], [2.076, 0.558, 16.626], [5.974, 0.272, 18.254], [0.562, 3.752, 18.206], [7.442, 2.736, 16.228], [6.136, 5.867, 15.287], [10.374, 6.798, 16.65], [8.803, 10.42, 19.109], [0.336, 7.954, 15.478], [8.368, 7.564, 14.722]]}, "structure_after_r2SCAN": {"cell_angstrom": [10.5, 10.5, 29.0], "elements": "O O O O Si O Si O O O O O Si O O Si Si Si O Si Si O O O Si O Si O O Si O O O Si O O O O O Si Si O O Si O O O O O Si Si O O O O O O Si Si O Si O O O Si Si O O Si O O Si O O Hf Hf O O O O O O O O O Hf Hf O Hf O Hf Hf Hf Hf O O Hf O Hf O O O O O O O O Hf Hf O Hf Hf Hf O O O Hf O O O O O O Hf O Hf O O O O O O Hf Hf O O O Hf O O O O Hf Hf O O O O O Ge Ti Ge O Ti O O Ge O O Ge O O Ge O Ge O O O", "tags": "101100001101111010111001000011101101111100010001011101000000111001010010112112121122211212111222212212111212222211222221211211111212212111122212111111111111111111111111", "positions_angstrom": [[3.013, 8.084, 10.26], [8.443, 6.073, 7.79], [6.197, 4.905, 12.234], [5.262, 10.216, 11.94], [9.724, 2.888, 8.271], [2.887, 0.908, 7.975], [4.263, 3.494, 6.943], [10.034, 6.24, 5.78], [0.693, 9.102, 10.163], [1.998, 9.292, 12.508], [4.219, 4.968, 6.276], [10.032, 6.364, 10.208], [3.431, 1.852, 9.217], [4.509, 6.07, 10.706], [0.869, 4.236, 11.59], [7.697, 0.242, 5.801], [2.001, 3.041, 11.732], [8.454, 5.959, 6.156], [7.011, 1.476, 10.932], [3.363, 4.429, 13.936], [5.096, 6.088, 12.204], [3.634, 6.554, 8.138], [2.22, 6.694, 5.974], [9.431, 1.197, 12.059], [1.938, 1.7, 6.889], [7.77, 4.581, 5.566], [6.352, 8.117, 6.06], [4.83, 7.526, 5.916], [7.671, 5.391, 10.095], [5.889, 0.392, 10.603], [8.411, 3.466, 11.602], [3.028, 2.708, 6.187], [8.904, 8.808, 8.949], [9.011, 5.598, 9.21], [8.655, 2.882, 7.083], [9.199, 1.968, 9.511], [5.817, 7.488, 12.599], [4.039, 5.884, 13.461], [2.365, 2.333, 10.326], [8.533, 1.994, 10.999], [7.491, 9.409, 8.444], [9.236, 10.458, 5.357], [0.541, 7.594, 7.874], [1.73, 8.402, 11.216], [6.641, 9.567, 5.328], [3.904, 3.24, 8.535], [10.012, 4.357, 8.906], [6.591, 9.744, 9.728], [6.643, 8.289, 7.643], [3.346, 6.591, 9.704], [7.709, 4.889, 11.643], [1.958, 4.515, 14.692], [7.672, 0.173, 7.435], [1.256, 6.962, 11.873], [0.144, 10.117, 7.642], [0.609, 8.67, 5.473], [5.844, 3.1, 6.772], [0.024, 8.908, 8.722], [0.727, 7.261, 6.274], [7.322, 1.73, 5.248], [0.866, 5.712, 10.896], [3.3, 3.655, 12.506], [2.072, 5.609, 9.826], [1.306, 0.767, 5.717], [0.179, 10.134, 6.012], [8.706, 9.289, 14.41], [0.671, 2.4, 7.69], [8.605, 5.785, 12.633], [3.73, 6.478, 6.54], [7.495, 7.1, 5.514], [4.657, 1.068, 9.857], [7.357, 3.101, 6.155], [1.294, 10.364, 17.574], [2.509, 5.562, 19.909], [7.926, 7.381, 23.238], [2.38, 3.679, 19.422], [7.424, 7.811, 19.228], [9.074, 2.132, 23.666], [4.166, 3.682, 18.652], [9.4, 3.883, 21.853], [4.059, 0.328, 17.062], [10.246, 2.29, 14.785], [3.824, 5.628, 23.663], [1.426, 3.879, 21.66], [1.387, 9.131, 23.618], [0.68, 0.334, 19.372], [7.498, 0.619, 19.719], [9.075, 9.13, 23.666], [9.507, 3.711, 19.068], [6.674, 3.884, 21.653], [6.284, 10.346, 16.281], [6.053, 3.875, 19.357], [1.848, 7.366, 19.512], [7.926, 3.882, 23.239], [3.83, 9.135, 23.662], [6.633, 9.133, 23.607], [5.266, 9.134, 22.132], [9.17, 3.027, 17.131], [10.517, 9.132, 22.144], [3.829, 2.132, 23.662], [4.475, 3.799, 14.974], [4.145, 3.882, 21.845], [7.929, 3.874, 14.772], [1.451, 6.853, 17.653], [3.469, 8.439, 19.142], [4.15, 7.382, 21.853], [4.472, 6.01, 16.974], [5.265, 2.134, 22.132], [7.929, 0.38, 23.239], [1.385, 2.133, 23.62], [10.517, 2.133, 22.145], [2.679, 3.88, 23.242], [4.33, 0.389, 19.115], [2.631, 1.406, 19.411], [9.398, 7.385, 21.847], [6.629, 5.632, 23.61], [2.679, 7.382, 23.243], [6.676, 7.38, 21.651], [1.428, 7.384, 21.659], [7.876, 5.029, 18.902], [4.149, 0.384, 21.846], [5.443, 5.731, 19.933], [8.124, 9.961, 15.758], [2.684, 0.381, 23.244], [0.529, 8.962, 20.019], [5.421, 7.609, 19.063], [10.079, 5.434, 15.7], [10.638, 2.3, 20.024], [5.402, 1.916, 20.042], [1.381, 5.636, 23.611], [5.579, 8.429, 17.143], [9.071, 5.634, 23.662], [5.263, 5.631, 22.134], [4.837, 7.481, 15.559], [6.633, 2.134, 23.606], [5.533, 9.425, 20.031], [6.416, 3.794, 17.17], [8.342, 5.796, 14.55], [7.83, 2.572, 19.513], [9.402, 0.382, 21.853], [1.428, 0.381, 21.663], [6.677, 0.381, 21.653], [0.687, 3.587, 15.976], [10.513, 5.635, 22.138], [7.774, 9.633, 13.079], [2.046, 0.161, 14.901], [6.653, 1.657, 15.643], [1.518, 1.846, 12.675], [5.535, 9.259, 14.64], [8.656, 6.634, 19.033], [10.574, 1.151, 13.458], [5.342, 4.738, 16.145], [10.062, 5.812, 19.855], [1.688, 8.969, 14.33], [3.095, 8.063, 14.992], [10.163, 9.874, 13.963], [6.124, 9.159, 12.98], [9.186, 7.216, 17.468], [2.154, 2.387, 16.512], [2.409, 0.691, 16.526], [6.328, 0.46, 18.164], [0.844, 4.0, 18.085], [7.712, 2.898, 16.144], [6.332, 5.981, 15.224], [10.645, 6.911, 16.565], [9.214, 10.717, 19.008], [0.507, 8.001, 15.305], [8.514, 7.724, 14.64]]}, "run_times": ["melt and quench of 2 cells with the learned potential PET-MAD, 64 runs (168 atoms): 2,478 to 6,967 s each on 4 vCPUs (AMD EPYC, Intel Xeon).", "r²SCAN relaxation, 127 runs (168 atoms): 91 to 1,007 s each on 16 vCPUs (AMD EPYC, Intel Xeon).", "HSE06 single point, 4 runs (168 atoms): 656 to 1,028 s each on 16 vCPUs (AMD EPYC, Intel Xeon)."]}